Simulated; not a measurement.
{"formula": "LaNi4Pt", "space_group": "Cmmm", "property": "orbital make-up of the electronic states", "method": {"name": "r²SCAN, with Löwdin's projections of the states", "program": "our DFT code", "known_error": "In our tests on 61 crystals, our DFT code and VASP agreed within 0.05 eV on a centre and 1 point on a share nine times in ten, but another choice of orbitals often changes a share by 10 to 60% of itself, and typically moves a centre by 0.1 eV, or by 0.3 for an early metal's d and 0.7 for a metal's p."}, "notes": ["Our DFT code projects the states on free atoms' orbitals, made orthogonal by Löwdin's method, and our own script averages over energy, so counts and shares are approximate.", "A shell's centre is the mean energy of the middle 80% of its filled states, over all its element's atoms, and its marks are the means around their 10% and 90% points. Its count includes its share of the bonds, so a formally empty shell has one too.", "Energies are from the Fermi level, and states are counted down to −12 eV, or −17 for La 5d. A shell may have gaps between its marks, so its centre is a mean and needn't be a level. Weight in a distant band can pull a mark far out, and the centre too.", "Densities of states are of both spins, and are converged to about 5%, except beside narrow peaks and in dips. Those at the Fermi level are averaged over about 0.1 eV, so beside a steep edge they take in its tail.", "The rest of the states lies in shells that aren't named, such as most elements' outer s, or in no orbital, as between the atoms. Most metals' empty p shells aren't projected on, so their neighbours' counts and shares take in part of that weight.", "The d shell of La is wide enough to take in part of the neighbours' states, so its weight in the filled states and at the Fermi level can be too high.", "The f shell of La is empty in the free atom, so its count is mixed in from other states, and its weight in the filled states and at the Fermi level depends much on the projection.", "These states are calculated without spin–orbit coupling, which would split Pt 5d.", "The remaining notes are on the crystal's structure and ground state.", "r²SCAN can give a metal moments that are too large, or that the real one lacks, and can choose the wrong order."], "structure": {"cell": {"a": 4.904, "b": 9.097, "c": 4.004}, "sites": [["La", "2a", 0, 0, 0], ["Ni", "4f", 0.25, 0.25, 0.5], ["Ni", "4i", 0, 0.3163, 0], ["Pt", "2c", 0.5, 0, 0.5]], "relaxed_in": "r²SCAN", "starting_structure": "a calculated one from the Materials Project"}, "values": {"filled_shells": {"La 5d": {"electrons_per_atom": 2.4, "centre_eV": -3.11, "lower_mark_eV": -5.5, "upper_mark_eV": -0.9}, "La 4f": {"electrons_per_atom": 0.3, "centre_eV": -2.02, "lower_mark_eV": -4.1, "upper_mark_eV": -0.5}, "Ni 3d": {"electrons_per_atom": 8.8, "centre_eV": -1.86, "lower_mark_eV": -3.6, "upper_mark_eV": -0.6}, "Pt 5d": {"electrons_per_atom": 9.0, "centre_eV": -3.64, "lower_mark_eV": -5.0, "upper_mark_eV": -1.3}}, "states_at_the_fermi_level_per_eV_per_atom": 0.68, "mean_states_per_eV_per_atom_in_ranges_from_the_fermi_level": {"−1.5 to 0 eV": 1.94, "−0.3 to 0 eV": 0.79, "0 to 0.3 eV": 0.68, "0 to 1.5 eV": 0.54}, "shares_at_the_fermi_level_percent": {"Ni 3d": 72, "Pt 5d": 7, "La 5d": 6, "La 4f": 1, "the rest": 14}, "states_at_the_fermi_level_per_eV_per_atom_of_its_element": {"La 5d": 0.24, "La 4f": 0.043, "Ni 3d": 0.74, "Pt 5d": 0.28}}, "ground_state": {"method": "r²SCAN", "program": "our DFT code", "energy_above_hull_meV_per_atom": 0, "magnetic_order": "ferromagnetic"}, "notes_on_the_results": {"notes": ["Within 1.5 eV of the Fermi level the density of states, per eV and atom and averaged over about 0.1 eV, is highest (2.85) at −1.35 eV. It stays above half of that from −2.93 to −0.38 eV, which reaches beyond those 1.5 eV. Within 1.5 eV of the Fermi level it is lowest (0.34) at +0.85 eV."]}, "run_times": {"this_property": ["Our DFT code, r²SCAN single point with density of states (6 atoms, 576 k-points, 3,600-point k-mesh for the density of states, spin-polarised): 49 s on 16 vCPUs (AMD EPYC)."]}}